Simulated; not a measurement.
{"formula": "Sr3Zn2Bi4", "space_group": "C2/m", "property": "Bader charges", "method": {"name": "r²SCAN+rVV10, with Bader's analysis of the density", "program": "our DFT code", "known_error": "In our tests on over 100 crystals, our DFT code's and VASP's mean charges of an element differed by 0.01 e in the median, and by about 0.3 e at most, in perchlorates, where our DFT code's match a calculation with all the electrons."}, "notes": ["A Bader charge is not an oxidation state: in a salt it's usually smaller, and in an alloy it also counts how the atoms share the space.", "Our own script averages the atoms' charges, and gives any maximum of the density on a bond between two like atoms of a non-metal or metalloid to those atoms.", "Electrons between the atoms, as in an electride, count as an atom's unless the density has a maximum there.", "The values leave out spin–orbit coupling."], "structure": {"cell": {"a": 13.69, "b": 4.574, "c": 9.971, "beta": 115.48}, "sites": [["Sr", "2a", 0, 0, 0], ["Sr", "4i", 0.3704, 0, 0.307], ["Zn", "4i", 0.3072, 0, 0.6413], ["Bi", "4i", 0.0886, 0, 0.3953], ["Bi", "4i", 0.3005, 0, 0.9142]], "relaxed_in": "r²SCAN+rVV10", "starting_structure": "a calculated one from the Alexandria database"}, "values": {"mean_charges_e": {"Sr": 1.38, "Zn": 0.08, "Bi": -1.08}, "mean_basin_volumes_Å3": {"Sr": 21.5, "Zn": 20.2, "Bi": 44.2}}, "ground_state": {"method": "r²SCAN+rVV10", "program": "our DFT code", "energy_above_hull_meV_per_atom": 94, "magnetic_order": "none"}, "notes_on_the_results": {"notes": ["The remaining notes are on the crystal's structure and ground state.", "Another structure of this formula, one from Alexandria in space group C2/m too but with its atoms arranged differently, lies 69 meV per atom below the crystal."]}, "run_times": {"this_property": ["Our DFT code, r²SCAN+rVV10 single point with Bader charges (9 atoms, 375 k-points): 20 s on 16 vCPUs (Intel Xeon)."]}}